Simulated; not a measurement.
{"formula": "PuOsB4", "space_group": "Cmmm", "property": "relaxed structure and formation energy", "method": {"name": "r²SCAN", "program": "dft", "known_error": "On compounds of Pa to Cm in our tests, with or without rVV10, it missed over 50 measured formation enthalpies by 0.07 to 0.08 eV per atom and 147 volumes by 2.2% on average."}, "notes": ["A learned potential took the relaxation's first steps, and DFT finished it. No distortion of lower symmetry was looked for, except any that an order of spins or orbitals brings, so the crystal may be unstable against one.", "The values with spin–orbit coupling rest on a further run, with no atom moved and the spins started along c. All the others leave it out. With Pa to Cm we haven't tested the coupling's effect on the formation energy, which can differ much between functionals.", "The hull is built from a list of measured and predicted phases of these elements, in the same method. Most of those were relaxed by a learned potential and then loosely by DFT, which in a few left the potential's cell as it was.", "In our tests the cohesive energies of 22 transition metals missed by 0.4 eV per atom on average, and a compound carries its elements' errors in proportion.", "In our tests the cohesive energies of Th to Cm missed by up to 1 eV per atom.", "The density takes Pu's mass number as 244.", "The states at the Fermi level are averaged over about 0.1 eV.", "A label such as B1 counts that element's sites, in the structure's order.", "A partly filled 5f shell has several states in r²SCAN, and a calculation can end in one that is up to 0.1 eV per atom above the lowest, with another gap and another ranking of the magnetic orders. In our tests, r²SCAN's volumes for metals with moments on plutonium ran from 6% too small to 10% too large.", "The moments on plutonium are the spins alone, without the orbital moment, which opposes the spin and is usually as large or larger. The real moments on plutonium, and their order, may be quite different, and in many such metals they vanish. With five 5f electrons plutonium's real moment is about 1 μB at most, and with six it is zero, so a larger spin here doesn't mean a larger real moment.", "Plutonium has no stable isotope, so this crystal is radioactive.", "DFT can miss strong correlation in the 5f bands of plutonium, so the real states at the Fermi level may be quite different.", "r²SCAN can give a metal moments that are too large, or that the real one lacks, and can choose the wrong order."], "structure": {"cell": {"a": 7.391, "b": 9.452, "c": 3.545}, "sites": [["Pu", "4i", 0, 0.1993, 0], ["Os", "4g", 0.3148, 0, 0], ["B", "4h", 0.124, 0, 0.5], ["B", "4j", 0, 0.4081, 0.5], ["B", "8q", 0.2207, 0.3421, 0.5]], "relaxed_in": "r²SCAN", "before_relaxation": {"source": "a calculated one from the Materials Project", "space_group": "Cmmm", "cell": {"a": 7.398, "b": 9.466, "c": 3.547}, "sites": [["Pu", "4i", 0, 0.1999, 0], ["Os", "4g", 0.3138, 0, 0], ["B", "4h", 0.1243, 0, 0.5], ["B", "4j", 0, 0.4086, 0.5], ["B", "8q", 0.2207, 0.3421, 0.5]]}}, "values": {"formation_energy_eV_per_atom": -0.57, "energy_above_hull_meV_per_atom": 0, "cohesive_energy_eV_per_atom": 6.59, "band_gap_eV": 0.0, "states_at_fermi_level_per_eV_per_atom": 0.32, "unenhanced_sommerfeld_coefficient_mJ_per_K2_per_mol_of_atoms": 0.77, "density_g_per_cm3": 12.81, "volume_Å3_per_atom": 10.32, "magnetic_order": "antiferromagnetic", "kind_of_order_is_decided_in_this_method": true, "net_moment_μB_per_formula_unit": 0.0, "formation_energy_with_spin_orbit_eV_per_atom": -0.579, "band_gap_with_spin_orbit_eV": 0.0, "states_at_fermi_level_with_spin_orbit_per_eV_per_atom": 0.33, "dimensions_of_bonding": 3, "is_polar": false, "nearest_neighbours_Å": {"B–B": 1.74, "Os–B": 2.26, "Pu–B": 2.65}, "neighbours": {"Pu": "14 B at 2.65 to 2.76 Å, 4 Os (2 at 2.99 and 2 at 3.15 Å) and 2 Pu at 3.55 Å", "Os": "10 B (2 at 2.26, 4 at 2.33 and 4 at 2.40 Å), 1 Os at 2.74 Å and 4 Pu (2 at 2.99 and 2 at 3.15 Å)", "B1": "3 B (1 at 1.83 and 2 at 1.88 Å), 2 Os at 2.26 Å and 4 Pu at 2.74 Å", "B2": "3 B (1 at 1.74 and 2 at 1.75 Å), 4 Os at 2.40 Å and 2 Pu at 2.65 Å", "B3": "3 B (1 at 1.75, 1 at 1.79 and 1 at 1.88 Å), 2 Os at 2.33 Å and 4 Pu (2 at 2.75 and 2 at 2.76 Å)"}, "lowest_mixture_of_other_formulas": [{"formula": "PuB4", "space_group": "P4/mbm", "share_of_atoms": 0.625, "formation_energy_eV_per_atom": -0.605, "structure_is_from": "the Materials Project"}, {"formula": "PuOs4B4", "space_group": "P4_2/n", "share_of_atoms": 0.375, "formation_energy_eV_per_atom": -0.407, "structure_is_by_analogy": true}], "energy_above_that_mixture_meV_per_atom": -39}, "notes_on_the_results": {"notes": ["The formation energy is relative to distorted δ-Pu (not its usual form, antiferromagnetic in r²SCAN, unlike the real metal), hcp Os and α-rhombohedral B.", "Another structure of this formula, one from the Materials Project in space group Pbam, lies 6 meV per atom above the crystal.", "The relaxed crystal is itself among the listed phases, one from the Materials Project, and the Materials Project or the COD lists a sample in its space group."]}, "run_times": {"relaxation_and_ground_state": ["r²SCAN single point, 5 runs (12 atoms, spin-polarised): from 20 s (72 k-points) to 52 s (250 k-points, light settings) on 4 vCPUs (AMD EPYC), summing to 2.8 min.", "r²SCAN single point, 12 runs (spin-polarised): from 13 s (24 atoms, 128 k-points, light settings) to 40 s (24 atoms, 392 k-points) on 16 vCPUs, summing to 4.5 min.", "r²SCAN relaxation, 2 runs (spin-polarised, 7 steps): 64 s (12 atoms, 300 k-points) and 82 s (24 atoms, 144 k-points) on 16 vCPUs (AMD EPYC).", "r²SCAN single point with band energies (24 atoms, 392 k-points, bands at 172 k-points, spin-polarised): 48 s on 16 vCPUs (AMD EPYC).", "r²SCAN single point with density of states (24 atoms, 84 k-points, 672-point k-mesh for the density of states, spin-polarised): 22 s on 16 vCPUs (AMD EPYC).", "r²SCAN+SOC single point with density of states (24 atoms, 84 k-points, 672-point k-mesh for the density of states): 6.0 min on 16 vCPUs (AMD EPYC).", "Together these used 4.0 vCPU-hours."]}}